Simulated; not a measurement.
{"material": "amorphous SiO₂/largely crystalline HfO₂ with an oxide layer of 75% Al and 25% Ca", "family": "dipole layers between amorphous silica and largely crystalline hafnia", "design": {"dopant": "Ca", "codopant": "Al", "share": 75}, "added_cations_1e14_per_cm2": {"Al": 5.44, "Ca": 1.81}, "method": "Learned potentials made this structure. NEP89 quenched the two films, and PET-MAD relaxed them, and then, with every mass set to 25 u, melted the middle of the stack at 5000 K, held it at 3200 K for 4.5 ps, cooled it to 1400 K in 9 ps and then to 100 K, and relaxed it. r²SCAN at 500 eV (PAW, Γ point, dipole correction) then relaxed it for up to 12 steps, towards 0.12 eV/Å. Atoms tagged 0 stayed where the potentials put them, and those tagged 2 moved as one body. The undoped stacks' and crystalline oxides' values were calculated beforehand in the DFT code, with the same PAW files. A threshold shift is the vacuum step of a blank, which is the same stack with a layer of HfO₂, less this stack's.", "check_against_measurements": "This method missed its check: for six elements, differences between mean shifts were 0.32 V off, where 0.25 was allowed and predicting no change gives 0.44. That supports a large change's direction, and not its size. The other quantities are unchecked. Measured with Al alone, in other stacks: +40 mV for each 10¹⁴/cm² (Suarez-Segovia et al., IEEE Electron Device Letters), and +0.12 V for 0.56 nm of its oxide (Zheng et al., IEEE Transactions on Electron Devices, 2022). No measured shift was compared for Ca.", "limits": "There is no silicon channel, gate metal or fixed charge, and the layer was put at the interface by hand. The potentials have no explicit long-range electrostatics. PET-MAD's energies favour large dipoles more than r²SCAN's do, so it probably exaggerates differences between layers. The slab's free faces can set its gap. The melt's height is fixed by an assumed volume for each oxide, which the added thickness mostly repeats.", "note": "This is one small glass. Its step scatters from glass to glass by 0.6 to 1.2 V, depending on the layer, so only the mean of many is a prediction. A state's shares are as the DFT code divides it among the atoms, and another division would give other shares.", "zero_of_the_shifts": "The blank only adds HfO₂ to HfO₂, which should shift nothing, yet its vacuum step lies 0.26 ± 0.05 V from that of the stack with no layer, for an unknown cause. So the zero of these shifts is unsure by about that much, and those from the blank were mostly more negative than the measured ones. This layer's mean shift is negative from the blank and positive from the stack with no layer, so the calculation doesn't show which way it moves a threshold.", "threshold_shift_of_all_cells_V": {"mean": -0.211, "standard_error": 0.076, "cells": 126, "mean_from_the_stack_with_no_layer": 0.06}, "r2SCAN": {"vacuum_step_hafnia_less_silica_eV": -2.199, "slab_gap_eV": 3.75, "highest_filled_state_shares": {"Si": 0.02, "O": 0.96, "Hf": 0.01, "Al": 0.01, "Ca": 0.01}, "lowest_empty_state_shares": {"Si": 0.0, "O": 0.38, "Hf": 0.62, "Al": 0.0, "Ca": 0.0}, "threshold_shift_V": 0.415, "largest_force_left_eV_per_angstrom": 0.069, "dopants": {"Al": {"effective_coordination_number": 4.18, "oxygen_bond_angstrom": 1.798, "share_of_its_oxygens_on_Si": 0.55, "share_of_its_oxygens_on_Hf": 0.5}, "Ca": {"effective_coordination_number": 5.03, "oxygen_bond_angstrom": 2.348, "share_of_its_oxygens_on_Si": 0.67, "share_of_its_oxygens_on_Hf": 0.5}}, "Si_O_Si_bridges": 41, "oxygens_on_one_Si": 15, "O_O_bonds": 0}, "structure_from_the_learned_potentials": {"cell_angstrom": [10.5, 10.5, 28.0], "elements": "Si Si Si O O Si O Si O O O O O Si O Si O Si O O O Si O O Si O O O O O Si Si Si O Si Si O Si O O O O Si O Si O O O O O Si Si O O O Si Si O O O Si O O Si O O O O O O O O O O Hf O Hf Hf Hf O O Hf O O O O O O Hf Hf O Hf Hf O O Hf Hf O O Hf Hf Hf O O O Hf O Hf O Hf Hf O O O O O Hf O O Hf O O O O O O O O O O Hf O O O O O Hf O O Hf O O O Hf O O O O O O Al Al O O Al O O Al Al Ca Ca Al O", "tags": "0111111110000101010111011111001000110011111001111100000000010000100101112111222211211221122121221212212121112212111211221111212112112221212222211111111111111111111", "positions_angstrom": [[6.223, 4.49, 6.401], [6.284, 4.419, 9.516], [8.585, 3.273, 11.133], [4.59, 2.612, 12.047], [8.723, 6.996, 12.583], [1.551, 5.19, 10.738], [1.034, 4.953, 9.218], [10.265, 7.038, 12.185], [0.295, 5.486, 11.781], [4.187, 0.811, 5.75], [7.568, 8.087, 5.852], [6.368, 3.982, 7.929], [7.666, 4.291, 5.653], [3.53, 7.672, 11.083], [9.73, 7.758, 7.333], [4.434, 1.013, 11.866], [4.166, 2.169, 7.945], [7.439, 0.806, 12.253], [9.373, 4.705, 7.588], [7.326, 1.918, 13.508], [3.142, 0.53, 12.667], [4.89, 8.258, 13.919], [4.89, 8.663, 6.206], [4.168, 9.373, 14.885], [4.48, 3.024, 15.44], [6.875, 5.916, 9.878], [3.281, 2.215, 14.824], [6.75, 8.781, 10.433], [3.679, 10.112, 8.044], [10.27, 10.38, 7.061], [7.166, 10.069, 9.418], [9.988, 9.17, 8.075], [6.169, 7.696, 6.661], [6.127, 0.39, 8.226], [6.222, 7.398, 9.778], [4.065, 4.048, 11.545], [9.416, 6.224, 5.304], [9.2, 7.764, 5.798], [9.679, 3.48, 9.965], [2.448, 3.945, 11.251], [2.674, 8.957, 10.664], [0.124, 7.938, 10.891], [1.116, 9.112, 10.328], [8.571, 9.499, 8.752], [10.389, 3.931, 8.6], [4.656, 7.259, 10.042], [7.274, 0.672, 10.583], [7.16, 3.377, 10.383], [2.481, 6.471, 10.979], [8.476, 10.196, 12.915], [9.216, 4.729, 5.957], [3.746, 9.859, 6.424], [6.428, 7.874, 8.285], [5.076, 3.48, 5.796], [2.205, 9.547, 5.883], [0.645, 10.102, 5.728], [0.906, 2.618, 6.058], [0.977, 9.071, 8.695], [0.717, 1.18, 5.256], [4.775, 4.36, 10.104], [3.995, 2.358, 6.324], [5.842, 6.102, 6.363], [2.51, 2.918, 5.932], [4.596, 0.791, 8.707], [4.36, 0.764, 10.274], [0.59, 2.769, 7.678], [10.373, 3.712, 5.381], [0.591, 10.446, 11.055], [10.183, 8.895, 5.032], [4.26, 8.056, 12.47], [5.769, 0.314, 12.53], [4.357, 5.12, 12.7], [9.769, 4.455, 21.145], [0.915, 0.161, 14.504], [8.309, 4.365, 17.25], [1.047, 5.751, 19.252], [1.02, 0.32, 21.438], [6.269, 8.228, 22.535], [2.765, 2.982, 22.538], [6.269, 9.702, 21.146], [2.226, 0.49, 17.033], [9.605, 1.463, 18.63], [6.269, 1.73, 20.953], [0.974, 0.938, 19.309], [6.36, 7.849, 17.052], [4.517, 1.685, 22.91], [1.019, 1.69, 22.91], [4.477, 0.469, 19.235], [6.181, 1.457, 18.56], [9.769, 2.984, 22.538], [2.77, 9.705, 21.152], [9.835, 7.141, 18.958], [6.266, 2.981, 22.537], [2.706, 6.242, 17.287], [1.019, 6.938, 22.911], [9.772, 8.233, 22.539], [3.224, 8.054, 16.143], [2.769, 1.732, 20.952], [8.221, 8.284, 18.67], [4.519, 0.318, 21.437], [4.517, 5.567, 21.431], [7.908, 9.073, 16.87], [6.272, 6.979, 20.948], [4.531, 6.05, 19.246], [8.015, 1.686, 22.909], [10.27, 0.569, 12.691], [5.126, 2.198, 16.664], [2.809, 1.516, 18.623], [8.02, 6.935, 22.904], [1.018, 5.572, 21.435], [6.476, 6.813, 18.724], [1.015, 4.132, 22.964], [9.713, 5.953, 17.347], [4.821, 3.012, 19.029], [4.38, 6.925, 14.794], [4.518, 4.126, 22.959], [1.041, 4.837, 17.33], [1.213, 8.417, 16.036], [9.775, 1.734, 20.954], [2.77, 8.231, 22.537], [3.692, 8.573, 17.915], [0.828, 2.253, 13.173], [8.975, 1.796, 11.701], [7.802, 2.711, 18.215], [8.017, 4.128, 22.96], [8.098, 5.736, 19.308], [9.771, 9.705, 21.151], [7.971, 0.496, 19.333], [2.506, 3.469, 17.865], [6.268, 4.452, 21.145], [2.562, 7.38, 18.99], [8.88, 7.795, 15.348], [4.52, 6.933, 22.904], [2.768, 6.982, 20.951], [9.78, 6.984, 20.952], [6.476, 8.454, 14.048], [8.018, 5.567, 21.433], [0.88, 8.366, 18.885], [2.766, 4.454, 21.149], [8.019, 0.317, 21.438], [4.521, 9.375, 22.962], [8.018, 9.377, 22.963], [1.021, 9.38, 22.968], [4.366, 4.502, 17.9], [6.342, 5.124, 17.517], [10.195, 3.318, 17.711], [8.5, 4.126, 12.512], [0.585, 7.488, 13.497], [0.751, 5.54, 15.438], [4.09, 4.565, 15.822], [5.062, 5.302, 14.295], [0.136, 7.233, 15.165], [6.814, 5.663, 14.148], [5.654, 3.487, 14.418], [7.393, 3.721, 13.922], [6.788, 0.166, 16.92], [9.773, 0.014, 17.09], [7.724, 7.195, 13.984], [0.855, 10.235, 16.245], [5.886, 0.579, 14.868], [10.458, 4.182, 13.755], [2.179, 1.326, 13.869], [8.473, 3.893, 15.352]]}, "structure_after_r2SCAN": {"cell_angstrom": [10.5, 10.5, 28.0], "elements": "Si Si Si O O Si O Si O O O O O Si O Si O Si O O O Si O O Si O O O O O Si Si Si O Si Si O Si O O O O Si O Si O O O O O Si Si O O O Si Si O O O Si O O Si O O O O O O O O O O Hf O Hf Hf Hf O O Hf O O O O O O Hf Hf O Hf Hf O O Hf Hf O O Hf Hf Hf O O O Hf O Hf O Hf Hf O O O O O Hf O O Hf O O O O O O O O O O Hf O O O O O Hf O O Hf O O O Hf O O O O O O Al Al O O Al O O Al Al Ca Ca Al O", "tags": "0111111110000101010111011111001000110011111001111100000000010000100101112111222211211221122121221212212121112212111211221111212112112221212222211111111111111111111", "positions_angstrom": [[6.223, 4.49, 6.401], [6.286, 4.376, 9.516], [8.587, 3.178, 11.096], [4.544, 2.489, 12.055], [8.726, 6.878, 12.534], [1.57, 5.102, 10.723], [1.047, 4.935, 9.202], [10.267, 6.928, 12.128], [0.304, 5.378, 11.751], [4.187, 0.811, 5.75], [7.568, 8.087, 5.852], [6.368, 3.982, 7.929], [7.666, 4.291, 5.653], [3.546, 7.57, 11.064], [9.73, 7.758, 7.333], [4.419, 0.89, 11.851], [4.166, 2.169, 7.945], [7.416, 0.686, 12.224], [9.373, 4.705, 7.588], [7.322, 1.809, 13.448], [3.135, 0.333, 12.605], [4.917, 8.106, 13.897], [4.89, 8.663, 6.206], [4.202, 9.228, 14.855], [4.52, 2.848, 15.331], [6.871, 5.876, 9.876], [3.434, 1.854, 14.786], [6.735, 8.75, 10.427], [3.679, 10.112, 8.044], [10.27, 10.38, 7.061], [7.15, 10.036, 9.394], [9.988, 9.17, 8.075], [6.169, 7.696, 6.661], [6.127, 0.39, 8.226], [6.223, 7.362, 9.764], [4.048, 3.927, 11.528], [9.416, 6.224, 5.304], [9.2, 7.764, 5.798], [9.681, 3.442, 9.947], [2.433, 3.825, 11.217], [2.673, 8.842, 10.657], [0.132, 7.808, 10.823], [1.12, 9.015, 10.316], [8.571, 9.499, 8.752], [10.389, 3.931, 8.6], [4.653, 7.19, 9.993], [7.277, 0.633, 10.57], [7.162, 3.309, 10.355], [2.517, 6.353, 11.008], [8.455, 10.09, 12.889], [9.216, 4.729, 5.957], [3.746, 9.859, 6.424], [6.428, 7.874, 8.285], [5.076, 3.48, 5.796], [2.205, 9.547, 5.883], [0.645, 10.102, 5.728], [0.906, 2.618, 6.058], [0.977, 9.071, 8.695], [0.717, 1.18, 5.256], [4.782, 4.268, 10.111], [3.995, 2.358, 6.324], [5.842, 6.102, 6.363], [2.51, 2.918, 5.932], [4.596, 0.791, 8.707], [4.362, 0.698, 10.263], [0.59, 2.769, 7.678], [10.373, 3.712, 5.381], [0.592, 10.322, 11.083], [10.183, 8.895, 5.032], [4.308, 7.928, 12.442], [5.76, 0.188, 12.502], [4.334, 4.994, 12.687], [9.81, 4.057, 21.025], [0.922, -0.037, 14.472], [8.368, 4.057, 17.201], [1.086, 5.386, 19.136], [1.061, -0.078, 21.318], [6.31, 7.83, 22.415], [2.806, 2.584, 22.418], [6.31, 9.304, 21.026], [2.326, 0.104, 16.951], [9.649, 1.178, 18.543], [6.31, 1.332, 20.833], [1.022, 0.621, 19.193], [6.383, 7.589, 16.977], [4.558, 1.287, 22.79], [1.06, 1.292, 22.791], [4.526, 0.118, 19.129], [6.24, 1.143, 18.521], [9.81, 2.586, 22.418], [2.811, 9.307, 21.032], [9.874, 6.807, 18.85], [6.307, 2.582, 22.417], [2.666, 6.033, 17.136], [1.06, 6.54, 22.791], [9.813, 7.834, 22.42], [3.259, 7.921, 16.13], [2.81, 1.334, 20.832], [8.269, 7.947, 18.565], [4.56, -0.08, 21.317], [4.558, 5.168, 21.311], [7.916, 8.826, 16.817], [6.313, 6.58, 20.828], [4.558, 5.658, 19.134], [8.056, 1.287, 22.789], [10.253, 0.461, 12.684], [5.2, 2.167, 16.643], [2.864, 1.191, 18.537], [8.061, 6.537, 22.784], [1.059, 5.173, 21.315], [6.49, 6.483, 18.598], [1.056, 3.734, 22.844], [9.768, 5.625, 17.248], [4.803, 2.65, 19.035], [4.398, 6.782, 14.777], [4.558, 3.728, 22.839], [1.11, 4.553, 17.179], [1.233, 8.188, 15.977], [9.816, 1.336, 20.834], [2.811, 7.832, 22.418], [3.795, 8.248, 17.932], [0.89, 2.091, 13.22], [9.036, 1.721, 11.674], [7.847, 2.409, 18.198], [8.058, 3.73, 22.84], [8.13, 5.386, 19.19], [9.812, 9.307, 21.031], [8.018, 0.137, 19.214], [2.55, 3.139, 17.735], [6.309, 4.054, 21.026], [2.599, 7.031, 18.89], [8.91, 7.587, 15.314], [4.561, 6.535, 22.784], [2.809, 6.584, 20.831], [9.821, 6.586, 20.832], [6.506, 8.306, 14.044], [8.059, 5.169, 21.313], [0.919, 8.023, 18.811], [2.807, 4.056, 21.029], [8.06, -0.082, 21.318], [4.562, 8.977, 22.842], [8.058, 8.979, 22.843], [1.062, 8.982, 22.848], [4.45, 4.085, 17.808], [6.386, 4.827, 17.399], [10.243, 3.002, 17.595], [8.494, 4.034, 12.474], [0.592, 7.392, 13.432], [0.765, 5.329, 15.311], [4.023, 4.35, 15.717], [5.061, 5.16, 14.263], [0.174, 7.031, 15.08], [6.823, 5.521, 14.118], [5.68, 3.363, 14.343], [7.41, 3.603, 13.866], [6.765, -0.078, 16.848], [9.796, -0.242, 17.004], [7.742, 7.037, 13.946], [0.876, 9.974, 16.177], [5.896, 0.405, 14.815], [10.479, 4.015, 13.645], [2.211, 1.091, 13.845], [8.489, 3.673, 15.295]]}, "run_times": ["melt and quench of 2 cells with the learned potential PET-MAD, 64 runs (163 atoms): 1,989 to 5,285 s each on 4 vCPUs (AMD EPYC, Intel Xeon).", "r²SCAN relaxation, 127 runs (163 atoms): 100 to 832 s each on 16 vCPUs (AMD EPYC, Intel Xeon).", "HSE06 single point, 4 runs (163 atoms): 403 to 799 s each on 16 vCPUs (AMD EPYC, Intel Xeon)."]}